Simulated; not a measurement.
{"formula": "In2S3", "space_group": "I4_1/amd", "property": "point defect", "of": {"defect": "interstitial H"}, "method": {"name": "r²SCAN supercell at one k-point, searched from several starting structures in PBEsol, corrected for its size, and set against HSE06's band edges", "program": "VASP 6.6.1, with our DFT code for the band edges and the permittivity, and pydefect 0.10.1 for the correction", "known_error": "Hydrogen's levels were 0.07 eV from measured ones on average in eight semiconductors; formation energies were 0.5 eV off for Schottky and Frenkel pairs, nearly all in halides, and a like calculation of neutral oxygen vacancies was 0.8 eV off."}, "notes": ["Charges from +1 to −1 were calculated, in a supercell of 80 atoms whose images lie 10.9 Å apart. There, at one mean-value k-point, away from Γ, VASP relaxed 13 defect structures with PBEsol, and then, with r²SCAN, the best at each charge that the defect held. A relaxation stops, often at its first step in the second functional, once it is predicted to gain under 4 meV more in the first or 8 meV in the second, and that gain is counted. One that runs out of steps may have up to 50 meV left. The size correction (after Kumagai and Oba) uses a static permittivity of 12.2 to 12.8 by axis.", "Only its likeliest places were calculated, so a lower one may have been missed. Only the nearest neighbours are listed, so longer bonds may be left out.", "The remaining notes are on the crystal's structure and ground state.", "The gap in r²SCAN is typically 20 to 30% too narrow, by our tests."], "structure": {"origin_choice": 2, "cell": {"a": 7.678, "c": 32.653}, "sites": [["In", "8c", 0, 0, 0], ["In", "8e", 0, 0.25, 0.2045], ["In", "16h", 0, 0.018, 0.6679], ["S", "16h", 0, 0.0066, 0.7493], ["S", "16h", 0, 0.0118, 0.0778], ["S", "16h", 0, 0.0217, 0.4129]], "relaxed_in": "r²SCAN", "starting_structure": "a measured one from the Crystallography Open Database"}, "values": {"host_band_gap_eV": 1.87, "stable_charges": [1, 0], "transition_levels": [{"charges": "+1/0", "above_valence_band_eV": 1.85, "below_conduction_band_eV": 0.02, "kind": "shallow donor"}], "formation_energy_with_fermi_level_at_valence_band_top_eV": {"+1": -0.64, "0": 1.21, "-1": 3.73}, "formation_energy_with_fermi_level_in_mid_gap_eV": 0.29, "growth_for_these_energies": {"favours_the_defect": "most", "chemical_potentials_from_elements_at_0_K_eV": {"H": -0.71}, "in_equilibrium_with": ["H₂ gas at 1000 K and 1 bar"]}}, "ground_state": {"method": "r²SCAN", "program": "our DFT code", "energy_above_hull_meV_per_atom": 0, "magnetic_order": "none"}, "notes_on_the_results": {"notes": ["Aligned by the mean electrostatic potential, HSE06's valence-band top lies 0.39 eV below r²SCAN's, and its conduction-band bottom 0.08 eV above r²SCAN's, whose gap is 1.40 eV with the supercell's settings. Unless it is said below, a deep level stays put while those edges move, so its depth changes by that edge's shift.", "The level (+1/0) is shallow: no deeper state of its electron was found by a search that began in PBEsol, and a hydrogen-like model with a calculated band mass of 0.2 free-electron masses binds it by roughly 0.017 eV. No negative state was found to be stable in the gap (though the crossing (+1/−1) lies only 0.32 eV inside the conduction band).", "At a charge of +1, it has 1 S at 1.37 Å.", "At a charge of −1 it or the atoms near it can rearrange, but the best such structure that was found misses being stable by 0.65 eV where it comes nearest: it has 1 In at 1.77 Å.", "H₂ is taken as no richer than at 1000 K and 1 bar, and all else is at 0 K. Steam and hydrogen's other gaseous compounds are counted only as solids at 0 K, so in a crystal that hydrogen reduces easily the true formation energy is higher. With the Fermi level less than 0.64 eV above the valence-band top its energy is below zero, so it would form until it had pushed the Fermi level back."]}, "run_times": {"this_property": ["Our DFT code, r²SCAN single point (40 atoms, 9 k-points): 25 s on 4 vCPUs (Intel Xeon Platinum 8259CL).", "Our DFT code, HSE06 single point with band energies (40 atoms, 9 k-points, bands at 1 k-point): 75 s on 32 vCPUs (AMD EPYC).", "Our DFT code, r²SCAN single point with band energies (40 atoms, 25 k-points, bands at 4 k-points): 55 s on 4 vCPUs (Intel Xeon Platinum 8259CL).", "Our DFT code, r²SCAN DFPT Γ-point phonons, permittivity and Born charges with their ground state (40 atoms, 25 k-points, further k-points of its own for the field's response): 10 s on one H100 GPU.", "pydefect, finite-size charge corrections, 16 runs: 3 to 4 s each on 4 vCPUs (AMD EPYC), summing to 49 s.", "Its runs, timed or not, include those on the perfect crystal, and any on an element, but not those behind its hull of competing phases."]}}